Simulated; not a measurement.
{"formula": "GaAlTeS", "space_group": "P3m1", "property": "one free layer's structure and bands, and the energy to peel it off the crystal", "method": {"name": "r²SCAN+rVV10, with HSE06 for the gap that is marked so", "program": "dft", "known_error": "In our tests its exfoliation energies lay within the wide scatter of measurements for three crystals and 35% under the one measurement for a fourth, the gaps of 11 monolayers were on average a fifth narrower than tunnelling spectra give on a substrate (which itself narrows them), and the ionisation energies of three dichalcogenides were within 0.15 eV of the usual values on a substrate, so that with the narrow gaps their affinities came out 0.4 to 0.6 eV too large, while wide-gap BN's ionisation energy was 1.5 eV too small. Those tests were all without HSE06."}, "notes": ["A layer's two faces differ, and the crystal's layers all point one way, so the free layer's energy includes that of the field across it, which the crystal lacks.", "The layer is polar, so its ionisation energies and affinities are for its lower face and then its upper one, by the heights in its structure.", "The layer's other figures leave out spin–orbit coupling.", "The shortest contact between the crystal's layers is Te–S.", "The layer was relaxed with about 14 Å of vacuum between its images, keeping its symmetry, and wasn't tested for distortions or unstable vibrations. Its cell is converged to about 0.3% by its stress, with any steps made between relaxations in fixed cells.", "The space group and the ground state are the bulk crystal's, as are the sizes of the errors in the later notes, though their warnings about the method hold for the layer too.", "The remaining notes are on the crystal's structure and ground state.", "The gap in r²SCAN+rVV10 is typically 20 to 30% too narrow, by our tests.", "With spin–orbit coupling a gap in r²SCAN+rVV10 is usually too narrow, so it needn't be nearer the real one than the gap without."], "caution": "Some of these results are doubtful; see the notes after them.", "structure": {"free_layer": {"layer_group_in_its_standard_setting": "p3m1", "cell": {"a": 3.835, "b": 3.835, "gamma": 120.0}, "columns": ["element", "x", "y", "height_Å"], "atoms": [["Ga", 0.0, 0.0, -0.998], ["Al", 0.0, 0.0, 1.463], ["Te", 0.6667, 0.3333, -2.365], ["S", 0.3333, 0.6667, 2.365]], "relaxed_in": "r²SCAN+rVV10"}, "bulk_crystal": {"cell": {"a": 3.842, "c": 8.163}, "sites": [["Ga", "1a", 0, 0, 0], ["Al", "1a", 0, 0, 0.3016], ["Te", "1b", "1/3", "2/3", 0.8325], ["S", "1c", "2/3", "1/3", 0.4104]], "relaxed_in": "r²SCAN+rVV10", "starting_structure": "a calculated one from the Alexandria database"}}, "values": {"exfoliation_energy_meV_per_Å2": 14.2, "exfoliation_energy_meV_per_atom": 45, "exfoliation_energy_from_a_better_stacking_meV_per_Å2": 15.3, "layer_band_gap_eV": 1.39, "layer_gap_is_direct": null, "layer_least_direct_gap_eV": 1.49, "layer_least_direct_gap_at": "Γ", "layer_band_gap_hse06_eV": 1.78, "layer_band_gap_with_spin_orbit_eV": 1.11, "layer_ionisation_energy_eV": [5.04, 4.74], "layer_electron_affinity_eV": [3.64, 3.34], "layer_step_in_vacuum_level_eV": 0.3, "layer_magnetic_order": "none", "layer_thickness_between_outermost_nuclei_Å": 4.73, "layer_strain_when_freed_percent": -0.2, "layer_spacing_in_the_crystal_Å": 8.16, "shortest_contact_between_layers_Å": 4.1}, "ground_state": {"method": "r²SCAN+rVV10", "program": "dft", "energy_above_hull_meV_per_atom": 107, "magnetic_order": "none"}, "notes_on_the_results": {"notes": ["By an estimate from runs of rigid layers, the crystal would gain 1.1 meV/Å² by sliding its layers to another stacking.", "The layer's gap comes out indirect, with its valence top at Γ and its conduction bottom at M, but by under 0.1 eV, too little for the method to settle.", "In HSE06, by the DFT code, at the same positions and without spin–orbit coupling or a dipole correction, the layer's gap is 1.78 eV, direct or nearly so. The crystal's gap in HSE06 is 1.61 eV.", "In the DFT code's r²SCAN+rVV10, with no dipole correction, the layer's gap is 1.11 eV with spin–orbit coupling and 1.40 eV without."]}, "run_times": {"this_property": ["r²SCAN+rVV10 single point, 8 runs (4 atoms): from 6 s to 10 s (both of those: 144 k-points) on 4 vCPUs (AMD EPYC), summing to 57 s.", "r²SCAN+rVV10 relaxation in a fixed cell, 3 runs (4 atoms, 36 k-points, cell with vacuum, 5 steps): 10 to 11 s each on 4 vCPUs (AMD EPYC), summing to 32 s.", "r²SCAN+rVV10 single point with band energies, 4 runs (4 atoms, 36 k-points, cell with vacuum): from 8 s (bands at 11 k-points) to 12 s (bands at 38 k-points) on 4 vCPUs (AMD EPYC), summing to 39 s.", "HSE06 single point with band energies, 2 runs (4 atoms): 15 s (98 k-points, bands at 1 k-point, cell with vacuum) and 17 s (196 k-points, bands at 3 k-points) on 16 vCPUs (AMD EPYC).", "r²SCAN+rVV10+SOC single point with band energies (4 atoms, 36 k-points, bands at 7 k-points, cell with vacuum): 13 s on 4 vCPUs (AMD EPYC).", "r²SCAN+rVV10+SOC single point with band energies (4 atoms, 36 k-points, with a search for the band edges over many further k-points, cell with vacuum): 10 s on 16 vCPUs (AMD EPYC).", "Together these used 21 vCPU-minutes."]}}